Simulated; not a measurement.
{"material": "amorphous SiO₂/largely crystalline HfO₂ with an oxide layer of 50% Ge and 50% Sr", "family": "dipole layers between amorphous silica and largely crystalline hafnia", "design": {"dopant": "Ge", "codopant": "Sr", "share": 50}, "added_cations_1e14_per_cm2": {"Ge": 3.63, "Sr": 3.63}, "method": "Learned potentials made this structure. NEP89 quenched the two films, and PET-MAD relaxed them, and then, with every mass set to 25 u, melted the middle of the stack at 5000 K, held it at 3200 K for 4.5 ps, cooled it to 1400 K in 9 ps and then to 100 K, and relaxed it. r²SCAN at 500 eV (PAW, Γ point, dipole correction) then relaxed it for up to 12 steps, towards 0.12 eV/Å. Atoms tagged 0 stayed where the potentials put them, and those tagged 2 moved as one body. The undoped stacks' and crystalline oxides' values were calculated beforehand in the DFT code, with the same PAW files. A threshold shift is the vacuum step of a blank, which is the same stack with a layer of HfO₂, less this stack's.", "check_against_measurements": "This method missed its check: for six elements, differences between mean shifts were 0.32 V off, where 0.25 was allowed and predicting no change gives 0.44. That supports a large change's direction, and not its size. The other quantities are unchecked. No measured shift was compared for Ge. Measured with Sr alone, in other stacks: the most negative of five caps of unknown dose (Kirsch et al., Applied Physics Letters, 2008), whose shifts were 0.25 to 0.6 V in size (Sivasubramani et al., VLSI Symposium 2007).", "limits": "There is no silicon channel, gate metal or fixed charge, and the layer was put at the interface by hand. The potentials have no explicit long-range electrostatics. PET-MAD's energies favour large dipoles more than r²SCAN's do, so it probably exaggerates differences between layers. The slab's free faces can set its gap. The melt's height is fixed by an assumed volume for each oxide, which the added thickness mostly repeats.", "note": "This is one small glass. Its step scatters from glass to glass by 0.6 to 1.2 V, depending on the layer, so only the mean of many is a prediction. A state's shares are as the DFT code divides it among the atoms, and another division would give other shares.", "zero_of_the_shifts": "The blank only adds HfO₂ to HfO₂, which should shift nothing, yet its vacuum step lies 0.26 ± 0.05 V from that of the stack with no layer, for an unknown cause. So the zero of these shifts is unsure by about that much, and those from the blank were mostly more negative than the measured ones.", "threshold_shift_of_all_cells_V": {"mean": -0.64, "standard_error": 0.074, "cells": 128, "mean_from_the_stack_with_no_layer": -0.375}, "r2SCAN": {"vacuum_step_hafnia_less_silica_eV": -0.843, "slab_gap_eV": 3.858, "highest_filled_state_shares": {"Si": 0.0, "O": 0.95, "Hf": 0.05, "Ge": 0.0, "Sr": 0.0}, "lowest_empty_state_shares": {"Si": 0.06, "O": 0.62, "Hf": 0.06, "Ge": 0.22, "Sr": 0.04}, "threshold_shift_V": -0.989, "largest_force_left_eV_per_angstrom": 0.097, "dopants": {"Ge": {"effective_coordination_number": 3.98, "oxygen_bond_angstrom": 1.759, "share_of_its_oxygens_on_Si": 0.4, "share_of_its_oxygens_on_Hf": 0.47}, "Sr": {"effective_coordination_number": 5.63, "oxygen_bond_angstrom": 2.578, "share_of_its_oxygens_on_Si": 0.43, "share_of_its_oxygens_on_Hf": 0.61}}, "Si_O_Si_bridges": 43, "oxygens_on_one_Si": 11, "O_O_bonds": 0}, "structure_from_the_learned_potentials": {"cell_angstrom": [10.5, 10.5, 29.0], "elements": "Si O O O O Si O Si O O O O O O O O Si O O O O Si Si O Si Si Si Si O O O O O O O O O Si O O O Si Si O O O Si O Si Si Si Si O O Si O O O O O O O Si Si O O Si Si O Si O O Hf O O O Hf O O Hf O Hf Hf Hf O O O Hf Hf Hf O O O O O O O O O O O Hf O Hf Hf O O O Hf Hf O Hf O Hf O O O O O Hf Hf O O O O O Hf O O O O Hf Hf O Hf O O O O O O O Hf Hf Ge O Sr O O O Ge O Ge O O O Sr O Ge Sr O O Sr O", "tags": "11111001100110100000000001110111011111111100100110011011011010110000000121211111112121121212121212212222112111111121222221222111221221112222122211111111111111111111", "positions_angstrom": [[2.82, 10.295, 14.226], [8.845, 8.358, 12.912], [6.887, 5.768, 16.404], [4.638, 6.472, 10.629], [6.141, 4.546, 11.647], [8.188, 0.898, 6.696], [1.486, 5.811, 5.047], [6.166, 5.882, 10.717], [8.43, 1.039, 13.73], [5.612, 6.841, 7.043], [10.018, 4.666, 8.306], [10.055, 6.542, 11.358], [2.122, 1.722, 11.248], [2.063, 1.444, 7.667], [8.428, 3.4, 12.525], [3.98, 1.221, 5.718], [5.26, 0.381, 6.289], [0.76, 6.857, 7.362], [5.217, 0.581, 7.889], [10.128, 4.132, 5.8], [8.543, 2.496, 7.022], [6.962, 6.324, 7.842], [1.515, 7.2, 5.956], [6.756, 0.891, 5.884], [4.861, 9.972, 8.997], [2.656, 10.383, 10.975], [0.892, 5.614, 11.097], [7.997, 5.398, 15.324], [9.312, 0.175, 5.721], [1.257, 5.153, 14.999], [8.783, 8.815, 10.298], [4.251, 7.474, 12.895], [3.102, 7.544, 6.17], [1.44, 9.651, 14.694], [7.336, 6.856, 11.33], [2.913, 10.33, 12.612], [6.278, 9.425, 9.627], [0.687, 2.321, 10.801], [1.451, 10.259, 9.851], [0.235, 1.958, 9.262], [6.556, 5.522, 9.195], [6.92, 3.834, 12.876], [1.259, 4.335, 5.76], [4.125, 8.691, 8.304], [4.05, 0.182, 10.181], [7.865, 5.227, 6.976], [2.407, 1.551, 6.036], [2.82, 8.556, 10.926], [3.458, 7.225, 11.465], [0.943, 5.465, 8.183], [9.067, 4.085, 7.055], [7.762, 9.146, 9.035], [6.056, 2.495, 13.295], [0.387, 9.993, 7.586], [9.397, 2.176, 13.004], [4.156, 3.706, 15.511], [1.448, 0.438, 5.34], [0.722, 3.979, 11.279], [6.598, 7.895, 14.298], [7.754, 7.709, 8.274], [1.503, 5.833, 9.626], [8.077, 10.421, 8.041], [8.784, 7.637, 11.438], [8.213, 8.154, 14.415], [0.643, 8.482, 5.403], [5.111, 9.277, 5.964], [0.287, 9.986, 5.962], [4.492, 8.036, 6.848], [2.027, 2.975, 5.303], [0.948, 0.635, 8.587], [1.867, 4.512, 7.263], [9.976, 1.611, 11.616], [8.398, 9.68, 22.415], [3.955, 6.719, 16.18], [4.517, 9.673, 23.901], [5.85, 2.792, 19.918], [9.951, 0.814, 19.807], [3.475, 7.731, 18.612], [6.215, 0.509, 18.573], [2.018, 6.211, 18.762], [4.064, 9.254, 14.704], [7.493, 9.761, 17.339], [0.563, 0.919, 23.512], [2.099, 9.495, 18.742], [7.283, 0.931, 22.132], [8.5, 6.282, 20.284], [8.737, 0.917, 17.96], [5.814, 0.926, 23.525], [5.123, 5.031, 16.781], [3.155, 6.164, 22.421], [3.457, 9.992, 20.146], [1.708, 9.666, 23.939], [8.428, 4.125, 18.342], [4.517, 6.168, 23.903], [3.231, 5.903, 20.352], [1.71, 6.164, 23.94], [1.055, 2.762, 16.501], [6.962, 6.18, 23.953], [1.712, 2.665, 23.939], [5.865, 8.564, 17.345], [4.567, 4.424, 21.938], [0.565, 7.917, 23.516], [4.563, 0.921, 21.94], [0.564, 4.416, 23.515], [1.895, 2.693, 18.349], [5.552, 5.482, 18.714], [4.52, 2.676, 23.894], [3.174, 4.437, 18.175], [7.384, 2.494, 18.583], [9.81, 7.965, 19.771], [3.164, 9.664, 16.982], [4.665, 1.086, 19.76], [0.581, 9.599, 20.135], [9.718, 4.52, 19.749], [9.81, 0.931, 21.928], [3.244, 2.629, 20.23], [9.814, 7.925, 21.932], [4.567, 7.916, 21.943], [9.767, 9.68, 23.886], [5.814, 4.426, 23.527], [8.4, 6.18, 22.421], [0.892, 7.897, 18.243], [7.285, 7.928, 22.135], [6.963, 2.677, 23.947], [6.96, 9.677, 23.944], [6.213, 0.734, 15.522], [4.45, 4.34, 19.868], [1.083, 0.742, 18.292], [2.036, 0.916, 22.124], [9.769, 6.174, 23.894], [0.473, 2.809, 19.719], [8.398, 2.68, 22.416], [3.153, 9.667, 22.422], [8.607, 9.742, 20.349], [4.632, 1.913, 16.197], [0.518, 6.156, 20.054], [9.812, 4.428, 21.932], [2.041, 7.915, 22.131], [7.285, 4.433, 22.137], [2.037, 4.416, 22.126], [8.442, 8.365, 18.273], [9.771, 2.676, 23.888], [5.816, 7.924, 23.53], [3.153, 2.668, 22.417], [4.186, 8.253, 17.042], [6.003, 10.162, 12.831], [2.352, 3.267, 13.665], [9.106, 4.276, 15.72], [8.842, 6.74, 14.921], [2.198, 6.174, 12.006], [5.284, 8.732, 13.565], [8.568, 2.485, 20.303], [6.688, 0.939, 13.84], [7.052, 4.863, 14.098], [8.441, 9.346, 15.504], [3.22, 1.252, 14.82], [10.416, 0.685, 15.767], [0.565, 4.868, 17.883], [0.308, 4.331, 16.161], [6.269, 7.552, 19.715], [3.692, 1.638, 17.953], [6.01, 3.118, 17.153], [2.075, 7.272, 14.507], [0.089, 2.442, 14.014]]}, "structure_after_r2SCAN": {"cell_angstrom": [10.5, 10.5, 29.0], "elements": "Si O O O O Si O Si O O O O O O O O Si O O O O Si Si O Si Si Si Si O O O O O O O O O Si O O O Si Si O O O Si O Si Si Si Si O O Si O O O O O O O Si Si O O Si Si O Si O O Hf O O O Hf O O Hf O Hf Hf Hf O O O Hf Hf Hf O O O O O O O O O O O Hf O Hf Hf O O O Hf Hf O Hf O Hf O O O O O Hf Hf O O O O O Hf O O O O Hf Hf O Hf O O O O O O O Hf Hf Ge O Sr O O O Ge O Ge O O O Sr O Ge Sr O O Sr O", "tags": "11111001100110100000000001110111011111111100100110011011011010110000000121211111112121121212121212212222112111111121222221222111221221112222122211111111111111111111", "positions_angstrom": [[2.564, 10.28, 14.18], [8.668, 8.274, 12.984], [6.418, 5.709, 16.314], [4.534, 6.484, 10.668], [5.986, 4.49, 11.548], [8.188, 0.898, 6.696], [1.486, 5.811, 5.047], [6.051, 5.868, 10.698], [8.181, 1.008, 13.694], [5.612, 6.841, 7.043], [10.018, 4.666, 8.306], [9.941, 6.524, 11.375], [1.978, 1.689, 11.313], [2.063, 1.444, 7.667], [8.216, 3.358, 12.495], [3.98, 1.221, 5.718], [5.26, 0.381, 6.289], [0.76, 6.857, 7.362], [5.217, 0.581, 7.889], [10.128, 4.132, 5.8], [8.543, 2.496, 7.022], [6.962, 6.324, 7.842], [1.515, 7.2, 5.956], [6.756, 0.891, 5.884], [4.861, 9.972, 8.997], [2.616, 10.317, 10.971], [0.768, 5.586, 11.097], [7.618, 5.383, 15.316], [9.312, 0.175, 5.721], [0.842, 5.148, 15.012], [8.717, 8.793, 10.349], [4.015, 7.465, 12.964], [3.102, 7.544, 6.17], [1.133, 9.641, 14.448], [7.221, 6.824, 11.331], [2.911, 10.295, 12.597], [6.269, 9.429, 9.628], [0.564, 2.286, 10.821], [1.43, 10.246, 9.835], [0.192, 1.931, 9.258], [6.484, 5.545, 9.177], [6.713, 3.819, 12.825], [1.259, 4.335, 5.76], [4.125, 8.691, 8.304], [4.008, 0.152, 10.176], [7.865, 5.227, 6.976], [2.407, 1.551, 6.036], [2.714, 8.525, 10.923], [3.327, 7.195, 11.5], [0.943, 5.465, 8.183], [9.067, 4.085, 7.055], [7.753, 9.143, 9.046], [5.831, 2.514, 13.302], [0.387, 9.993, 7.586], [9.17, 2.13, 12.969], [3.748, 3.682, 15.52], [1.448, 0.438, 5.34], [0.583, 3.956, 11.278], [6.337, 7.871, 14.299], [7.754, 7.709, 8.274], [1.441, 5.814, 9.651], [8.077, 10.421, 8.041], [8.653, 7.605, 11.482], [7.94, 8.131, 14.46], [0.643, 8.482, 5.403], [5.111, 9.277, 5.964], [0.287, 9.986, 5.962], [4.492, 8.036, 6.848], [2.027, 2.975, 5.303], [0.948, 0.635, 8.587], [1.867, 4.512, 7.263], [9.803, 1.601, 11.583], [7.866, 9.69, 22.417], [3.488, 6.73, 16.155], [3.985, 9.683, 23.903], [5.334, 2.802, 19.92], [9.442, 0.813, 19.813], [2.972, 7.737, 18.578], [5.707, 0.53, 18.549], [1.502, 6.206, 18.759], [3.788, 9.266, 14.788], [7.016, 9.797, 17.307], [0.031, 0.929, 23.514], [1.582, 9.479, 18.762], [6.75, 0.941, 22.134], [7.971, 6.298, 20.282], [8.244, 0.919, 17.986], [5.282, 0.936, 23.528], [4.653, 5.049, 16.784], [2.623, 6.174, 22.423], [2.963, 9.991, 20.136], [1.176, 9.676, 23.941], [7.923, 4.135, 18.344], [3.985, 6.178, 23.905], [2.71, 5.909, 20.345], [1.177, 6.174, 23.942], [0.629, 2.75, 16.511], [6.43, 6.19, 23.955], [1.18, 2.675, 23.941], [5.332, 8.651, 17.291], [4.035, 4.434, 21.94], [0.033, 7.927, 23.518], [4.031, 0.931, 21.942], [0.032, 4.426, 23.517], [1.42, 2.67, 18.377], [5.045, 5.514, 18.718], [3.988, 2.686, 23.896], [2.682, 4.431, 18.172], [6.901, 2.497, 18.61], [9.274, 7.959, 19.766], [2.488, 9.592, 16.902], [4.167, 1.098, 19.764], [0.061, 9.597, 20.139], [9.207, 4.525, 19.75], [9.278, 0.941, 21.93], [2.735, 2.632, 20.22], [9.282, 7.935, 21.934], [4.035, 7.926, 21.945], [9.235, 9.69, 23.888], [5.282, 4.436, 23.53], [7.868, 6.19, 22.423], [0.362, 7.89, 18.269], [6.753, 7.938, 22.137], [6.431, 2.687, 23.95], [6.428, 9.687, 23.947], [5.921, 0.787, 15.554], [3.944, 4.357, 19.868], [0.593, 0.736, 18.308], [1.504, 0.926, 22.126], [9.236, 6.184, 23.896], [-0.036, 2.816, 19.713], [7.866, 2.69, 22.419], [2.621, 9.677, 22.424], [8.078, 9.756, 20.346], [4.251, 1.905, 16.235], [0.002, 6.151, 20.057], [9.28, 4.438, 21.934], [1.509, 7.925, 22.133], [6.753, 4.443, 22.139], [1.505, 4.426, 22.128], [7.902, 8.38, 18.266], [9.238, 2.686, 23.89], [5.284, 7.934, 23.532], [2.621, 2.678, 22.419], [3.656, 8.287, 16.992], [5.773, 10.151, 12.902], [2.054, 3.287, 13.7], [8.68, 4.215, 15.711], [8.514, 6.729, 15.054], [2.06, 6.144, 12.019], [5.012, 8.745, 13.638], [8.056, 2.499, 20.312], [6.44, 0.959, 13.872], [6.815, 4.926, 13.974], [8.117, 9.358, 15.516], [2.878, 1.234, 14.818], [10.15, 0.61, 15.731], [0.069, 4.878, 17.866], [-0.121, 4.308, 16.155], [5.713, 7.612, 19.71], [3.215, 1.606, 17.94], [5.528, 3.147, 17.207], [1.68, 7.246, 14.442], [-0.167, 2.396, 14.007]]}, "run_times": ["melt and quench of 2 cells with the learned potential PET-MAD, 64 runs (164 atoms): 3,518 to 6,139 s each on 4 vCPUs (AMD EPYC).", "r²SCAN relaxation, 128 runs (164 atoms): 112 to 991 s each on 16 vCPUs (AMD EPYC, Intel Xeon).", "HSE06 single point, 4 runs (164 atoms): 433 to 729 s each on 16 vCPUs (AMD EPYC, Intel Xeon)."]}